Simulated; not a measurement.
{"property": "capture of carriers at a defect's level", "host": "α-Al₂O₃", "formula": "Al2O3", "space_group": "R-3c", "defect": "Ga on a site of Al next to Si on a site of Al", "symbol": "Ga_Al–Si_Al", "level": "(-2/-3)", "series": ["Capture at the levels of Ga_Al–Si_Al in α-Al₂O₃", "Capture at the (-2/-3) level of Ga_Al in α-Al₂O₃, alone and with a neighbouring defect", "Capture at the (-2/-3) level of Si_Al in α-Al₂O₃, alone and with a neighbouring defect"], "method": "Every value is calculated by DFT, and not measured, in our plane-wave PAW DFT code. Each is under its method's name: the screened hybrid HSE06; DD-r²SCAN, which is r²SCAN with a share of 1/ε∞ = 0.322 of unscreened exact exchange; the middle-range hybrid HISS; or plain r²SCAN, whose gap is too narrow. The cell has 190 sites, on r²SCAN's lattice, with one mean-value k-point and smooth cutoffs centred on 510 eV (HSE06 and HISS) and 540 eV (DD-r²SCAN and r²SCAN). Each charge's start came from a search of many sites, shapes and spins in r²SCAN and HSE06, on an earlier build. HSE06 relaxed those starts. To find two states that a downhill path joins, one charge's structure is then given the other charge and relaxed. Each method relaxed both states at those spins, and followed each along the line through the minima, with closed shells kept unpolarised. Lower electronic states were searched for at both minima's structures, and not at the other points. The points take a looser SCF tolerance than the default, which moved a test's energy by under 0.2 meV. Where the carrier leaves its orbital on the defect, the difference of the two curves is extended as a straight line. Levels have Kumagai and Oba's correction (Phys. Rev. B 89, 195205), and count from that method's own band edges. The ions beyond the cell are added, as a second vibration that a point charge displaces, to the relaxation energies, Huang–Rhys factors, light, barriers and cross-sections. Cross-sections follow Alkauskas, Yan and Van de Walle (Phys. Rev. B 90, 075202), on each method's anharmonic curves. All take HSE06's electron–phonon coupling with the bands within 26 meV of the edge, uncorrected for the cell's charge, and a point charge's Sommerfeld factor at HSE06's harmonic mean mass. That analysis is by our own code. There is no spin–orbit coupling, dispersion term, vibrational entropy or narrowing of the gap by vibrations.", "lab_check": {"result": "This kind missed most of the marks that were set before it was compared with measurements. Only its levels passed. The figures are HSE06's, mostly for Si, Ge and GaN, and no gate oxide or silicon nitride was checked.", "levels": "Passed in HSE06 and DD-r²SCAN, and missed in the other two. 55 of 57 were found, and missed by 0.13 eV on average (10% of the gap), and by up to 0.67. DD-r²SCAN's missed by 0.13, HISS's by 0.18 and r²SCAN's by 0.28. Differences within a host missed by 0.14 eV, which is 90% of their mean size, though those over 0.2 eV had the right sign in 93% of pairs. The only three in oxides (Ga₂O₃ and ZnO) were all about 0.4 eV too shallow (34 to 71% of their depth). HSE06's gaps of GaN and AlN are 8% too narrow, and the other hybrids' 5 to 16% too wide. Oxides' gaps may be further off.", "relaxation_energies": "Missed. 20 were too large by 0.17 eV on average (53% of the measured mean), as an offset and not a factor, and the other hybrids' were larger still. In GaN about 0.07 eV of that comes from how the measured ones are defined. Changes within a host were good to 28%, and those over 0.1 eV had the right sign in 96% of pairs. Ten phonon energies were 37% too low, largely as they leave out the ions beyond the cell.", "light": "Missed. All 16 energies were too low, by 0.45 eV on average (17%; DD-r²SCAN's missed by 12% and HISS's by 11%) and by up to 1.3 in ZnO, though changes over 0.2 eV within a host all had the right sign. Ten widths in GaN were within 11% on average, but their order was unreliable.", "cross_sections": "Missed badly. 30 of 44 got a value. The 16 that release under three times their relaxation energy were off by a median factor of 10, and by up to 10⁵. The other 14 were off by a median factor of about 6,000, and by up to 10¹⁰ or more, nearly all too low, as were all 7 at attractive centres.", "barriers": "Missed. The cross-sections' own had a value for only 11, which missed by 0.02 eV on average, or as much as their size. Of the 16 classical barriers on the curves, 8 were under 0.1 eV, and the rest were 0.12 to 2.3 eV. So a high barrier or a small cross-section here doesn't show that the real capture is slow."}, "known_error": "A random sample, of 69 levels of 25 defects, was repeated in HSE06 in a cell about twice as large, at one k-point. In gaps over 2 eV the levels moved by 0.3% of the gap on average, the relaxation energies by 1.5% of their mean and the barriers by 5% of theirs. In narrower gaps those were 1.3%, 7% and 27%, the last mostly in a few cases. Cross-sections typically moved under twofold, but at worst by over 10⁵ (in Ge). By the later, fuller set of those repeats, about one in nine distances between the minima, and one in seven Huang–Rhys factors, moved by 10% or more. Searching 26 crossings in all coordinates changed their barriers by about 20% of their mean, and lowered 5 by over 0.1 eV. In a small cell, VASP's HSE06 repeated 172 sums of the two relaxation energies to 0.3% of their mean in the wider gaps, and to 0.5% in the narrower. In one more it ended in another electronic state, and was 55% higher. A barrier that rests on an extended curve is rough. Searching 61 defects again, with three times the random moves, found a lower state at 7 of their 183 stable charges (4%).", "definitions": "Q is the mass-weighted distance along the straight line from the higher charge's minimum (x = 0) to the lower's (x = 1). A charge's relaxation energy is its energy at the other's structure above its own minimum. Its phonon energy is from the cell's curvature along Q about that minimum, and its Huang–Rhys factor counts the phonons in its relaxation. A barrier on the curves is the least classical energy at which the two states meet, with the carrier at its band's edge. Tunnelling or a crossing off the line can make a real activation energy far lower, and a repulsive centre's field adds to it. Marcus's is (released − λ)²/4λ, for the mean relaxation energy λ, where the two are within twofold. A capture is inverted if it releases more than the final charge's relaxation energy. Light's energies are vertical ones, between the level and that band's edge. They're given where they lie in the gap and both charges keep the carrier on the defect, and don't show that it glows. A width is at half height, for a Gaussian. It takes one vibration along the line for all those in the cell, and so is narrower than they would give wherever soft and stiff ones both take part. A cross-section is for direct capture by many phonons alone, into one final structure, and is the coefficient over √(3kT/m), with the density-of-states mass. It leaves out capture through excited or hydrogen-like states, other vibrations, Auger capture and light, so a real one can be far larger. The carrier is taken to be in its band, though many oxides trap holes by themselves. A host's atom between the sites, with an empty site beside it, has sometimes just swung aside by about 1 Å, with its bonds whole. A small v is a vacancy.", "notes_with_values_in_HSE06_unless_they_name_another_method": ["Some of these results are doubtful; see the notes after them."], "band_gap_eV": {"HSE06": 8.11, "DD-r²SCAN": 10.15, "HISS": 9.45, "r²SCAN": 7.15}, "level_above_valence_band_eV": {"HSE06": 6.89, "DD-r²SCAN": 7.98, "HISS": 7.49, "r²SCAN": 6.14}, "distance_between_the_minima_u½Å": {"HSE06": 3.1, "DD-r²SCAN": 3.55, "HISS": 3.54, "r²SCAN": 2.88}, "longest_move_of_an_atom_Å": {"HSE06": 0.36, "DD-r²SCAN": 0.43, "HISS": 0.44, "r²SCAN": 0.31}, "part_of_each_relaxation_energy_from_ions_beyond_the_cell_eV": 0.39, "states": [{"charge": -2, "net_spin_μB": 1, "structure_in_HSE06": "One Ga lies on a 6-fold site of Al, with 6 O at 1.92 to 2.38 Å. One Si lies between the sites, with 3 O at 1.67 to 1.78 Å. A 6-fold site of Al is empty, 3.18 Å from the Ga and 1.34 Å from the Si. Those two atoms are 2.61 Å apart.", "relaxation_energy_eV": {"HSE06": 1.68, "DD-r²SCAN": 1.81, "HISS": 1.83, "r²SCAN": 1.58}, "phonon_energy_meV": {"HSE06": 45, "DD-r²SCAN": 47, "HISS": 48, "r²SCAN": 44}, "Huang_Rhys_factor": {"HSE06": 32.0, "DD-r²SCAN": 34.0, "HISS": 33.0, "r²SCAN": 31.0}}, {"charge": -3, "net_spin_μB": 0, "structure_in_HSE06": "One Ga lies on a 6-fold site of Al, with 4 O at 1.91 to 2.33 Å and 1 Si at 2.30 Å. One Si lies between the sites, with 2 O at 1.63 to 1.77 Å. A 6-fold site of Al is empty, 3.18 Å from the Ga and 1.47 Å from the Si. Those two atoms are 2.30 Å apart.", "relaxation_energy_eV": {"HSE06": 1.65, "DD-r²SCAN": 1.9, "HISS": 1.93, "r²SCAN": 1.56}, "phonon_energy_meV": {"HSE06": 37, "DD-r²SCAN": 38, "HISS": 39, "r²SCAN": 37}, "Huang_Rhys_factor": {"HSE06": 37.0, "DD-r²SCAN": 43.0, "HISS": 43.0, "r²SCAN": 35.0}}], "electron_capture": {"reaction": "Ga_Al–Si_Al(-2) + e⁻ → Ga_Al–Si_Al(-3)", "centre": "repulsive", "energy_released_eV": {"HSE06": 1.23, "DD-r²SCAN": 2.16, "HISS": 1.95, "r²SCAN": 1.01}, "barrier_on_the_curves_eV": {"HSE06": 0.04, "DD-r²SCAN": 0.02, "HISS": 0.0, "r²SCAN": 0.06}, "Marcus's_barrier_eV": {"HSE06": 0.03, "DD-r²SCAN": 0.01, "HISS": 0.0, "r²SCAN": 0.05}, "emitted_light_eV": {"DD-r²SCAN": 0.26}, "absorbed_light_that_frees_the_carrier_eV": {"HSE06": 2.91, "DD-r²SCAN": 3.98, "HISS": 3.78, "r²SCAN": 2.59}, "direct_multiphonon_cross_section_at_300_K_cm²": {"HSE06": 3.4e-19, "DD-r²SCAN": 8.8e-19, "HISS": 1.3e-18, "r²SCAN": 1.2e-19}, "its_range_among_the_hybrids_in_decades": 0.6, "in_HSE06": {"coupling_eV_per_u½Å": 0.021, "coupling_taken_at": "Ga_Al–Si_Al(-3)", "Sommerfeld_factor_at_300_K": 0.00023, "coefficient_at_300_K_cm³_per_s": 6.4e-12, "cross_section_cm²": {"150 K": 2.5e-20, "450 K": 1.1e-18}, "its_activation_energy_near_300_K_eV": 0.08}}, "hole_capture": {"reaction": "Ga_Al–Si_Al(-3) + h⁺ → Ga_Al–Si_Al(-2)", "centre": "attractive", "energy_released_eV": {"HSE06": 6.89, "DD-r²SCAN": 7.98, "HISS": 7.49, "r²SCAN": 6.14}, "barrier_rests_on_an_extended_curve_in": "HSE06 and r²SCAN", "barrier_on_the_curves_eV": {"HSE06": "over 2.5", "DD-r²SCAN": "over 2.5", "HISS": "over 2.5", "r²SCAN": "over 2.5"}, "Marcus's_barrier_eV": {"HSE06": "over 2.5", "DD-r²SCAN": "over 2.5", "HISS": "over 2.5", "r²SCAN": "over 2.5"}, "emitted_light_eV": {"HSE06": 5.2, "DD-r²SCAN": 6.17, "HISS": 5.66, "r²SCAN": 4.56}, "its_width_at_0_K_eV": {"HSE06": 0.62, "DD-r²SCAN": 0.58, "HISS": 0.58, "r²SCAN": 0.62}, "absorbed_light_that_frees_the_carrier_eV": {"DD-r²SCAN": 9.89, "HISS": 9.43}, "doubts_on_the_cross_section": "In HSE06 the capture releases over three times its relaxation energy, where one vibration gives far too little, and other routes usually take over. An attractive centre often captures much faster through its hydrogen-like states.", "direct_multiphonon_cross_section_at_300_K_cm²": {"HSE06": "under 1e-24", "DD-r²SCAN": "under 1e-24", "HISS": "under 1e-24", "r²SCAN": "under 1e-24"}, "in_HSE06": {"coupling_eV_per_u½Å": 0.013, "coupling_taken_at": "Ga_Al–Si_Al(-2)", "Sommerfeld_factor_at_300_K": 46.0}}, "agreement_between_methods": {"the_level_lies": {"in the gap's upper half": "HSE06, DD-r²SCAN, HISS and r²SCAN"}, "the_lower_barrier_on_the_curves_is": {"the electron's": "HSE06, DD-r²SCAN, HISS and r²SCAN"}, "the_electron's_capture_is": {"not inverted": "HSE06 and r²SCAN", "inverted": "DD-r²SCAN and HISS"}, "the_hole's_capture_is": {"inverted": "HSE06, DD-r²SCAN, HISS and r²SCAN"}, "range_of_λ_among_the_hybrids_as_percent_of_its_mean": 12}, "atoms_in_HSE06": {"orbital_that_takes_the_carrier": "By Löwdin's projections at x = 0.5 and one k-point, which can make like atoms differ, it has 32% on Ga1 (mostly s), 23% on Si1 (mostly p), 9% on O1 (mostly p), 7% on O5 (mostly p) and 6% on Al1 (mostly p), and 1% on the half of the atoms that is furthest from the defect.", "bonds_and_near_distances_that_change_most_Å_from_-2_to_-3": ["O3–Si1 1.783 → 2.281", "O1–Ga1 2.219 → 2.498", "O9–Ga1 2.149 → 2.334", "O3–Al2 2.010 → 1.883", "Al4–O3 1.991 → 1.880", "O3–Al3 1.938 → 1.844"], "columns": "atom | place at x = 0, in Å from the defect's middle | move to x = 1, in Å | moments at x = 0 and 1, in μB | Bader charges likewise", "nearest_atoms": ["Ga1 | 1.51 -0.94 -0.62 | -0.01 -0.12 0.12 | 0.32 0.00 | 1.47 0.97", "Si1 | -0.68 0.43 -0.35 | 0.27 -0.23 -0.05 | 0.12 0.00 | 1.71 1.44", "O1 | 0.78 0.95 0.28 | -0.06 0.23 -0.01 | 0.11 0.00 | -1.71 -1.74", "O2 | -1.59 -0.97 0.12 | 0.04 -0.08 -0.04 | 0.01 0.00 | -1.74 -1.75", "O3 | -1.70 1.84 0.06 | -0.09 0.12 0.00 | 0.01 0.00 | -1.73 -1.69", "O4 | 3.27 -0.99 0.15 | 0.02 -0.02 0.01 | 0.03 0.00 | -1.62 -1.63", "O5 | 0.54 -2.45 0.15 | -0.01 -0.16 -0.01 | 0.10 0.00 | -1.64 -1.66", "O6 | -0.05 -0.83 2.38 | 0.01 -0.01 -0.02 | 0.00 0.00 | -1.71 -1.71", "O7 | 2.33 -2.19 -2.09 | -0.02 0.00 0.03 | 0.01 0.00 | -1.66 -1.66", "O8 | -2.36 0.51 2.41 | 0.01 0.00 -0.01 | 0.00 0.00 | -1.71 -1.71", "O9 | 2.26 0.45 -2.09 | -0.01 0.02 -0.01 | 0.04 0.00 | -1.67 -1.69", "O10 | -0.05 1.89 2.48 | 0.02 0.02 0.03 | 0.00 0.00 | -1.71 -1.71", "O11 | -0.01 -1.23 -2.42 | -0.07 -0.03 -0.05 | 0.06 0.00 | -1.70 -1.70", "Al1 | -0.79 0.44 -2.73 | -0.02 0.04 0.04 | 0.04 0.00 | 2.54 2.53", "Al2 | -3.13 1.80 1.48 | 0.06 0.01 -0.04 | 0.00 0.00 | 2.59 2.59", "Al3 | -0.78 3.34 -0.75 | -0.01 -0.04 0.04 | 0.00 0.00 | 2.58 2.58", "Al4 | -3.23 1.89 -1.22 | 0.04 0.02 0.02 | 0.00 0.00 | 2.58 2.58"]}, "curves_in_HSE06": {"columns": "x | Q in u½Å | the cell's energy in eV above its own minimum, of Ga_Al–Si_Al(-2) | of Ga_Al–Si_Al(-3). Brackets mark a point that the curve leaves out, as one charge's electrons are changing their state there or before it, and a dash one that wasn't obtained.", "points": ["-0.77 | -2.39 | 2.667 | (5.054)", "-0.61 | -1.90 | 1.456 | (3.779)", "-0.44 | -1.37 | 0.643 | (2.794)", "-0.28 | -0.87 | 0.228 | 2.118", "0.00 | 0.00 | 0.000 | 1.257", "0.25 | 0.78 | 0.121 | 0.721", "0.50 | 1.55 | 0.413 | 0.338", "0.75 | 2.33 | 0.809 | 0.091", "1.00 | 3.10 | 1.289 | 0.000", "1.32 | 4.09 | 2.049 | 0.178", "1.57 | 4.88 | 2.858 | 0.628", "1.83 | 5.68 | 3.936 | 1.421", "2.09 | 6.49 | (5.358) | 2.615"]}, "host_crystal": {"primitive_cell_Å": ["-4.7596 0.0000 0.0000", "2.3798 -4.1219 0.0000", "-2.3798 1.3740 4.3321"], "supercell_matrix": [[-2, -3, -1], [0, 2, -1], [3, 0, -1]], "nearest_image_Å": 12.7, "means_over_directions_in_r²SCAN": {"optical_permittivity": 3.1, "static_permittivity": 10.1, "mean_longitudinal_optical_phonon_meV": 108}, "masses_of_one_band_and_valley_in_HSE06": {"electron": {"density_of_states": 0.38, "harmonic_mean": 0.38}, "hole": {"density_of_states": 2.1, "harmonic_mean": 0.9}}}, "notes_on_the_results": {"notes_with_values_in_HSE06_unless_they_name_another_method": ["In Ga_Al–Si_Al(-2), Si has left its site.", "Ga_Al–Si_Al(-2) is never the lowest charge (a negative U), by at least 0.43 eV: -1 and -3 are equal at 7.32 eV from the valence band's edge.", "In Ga_Al–Si_Al(-3), Si has left its site."]}, "run_times": ["HSE06 relaxation and search for lower electronic states in our DFT code, 3 runs (190 atoms): 18 to 41 s each on one H100.", "HSE06 in our DFT code: both charges' relaxations, the points of both curves, and the searches for lower electronic states (190 atoms): 147 s on one H100.", "HSE06 relaxation of the perfect supercell, and band edges in the primitive cell, in our DFT code (190 atoms): 22 s on one H200.", "HSE06 electron–phonon couplings with the band edges in our DFT code (190 atoms): 111 s on one H100.", "DD-r²SCAN in our DFT code: both charges' relaxations, the points of both curves, and the searches for lower electronic states (190 atoms): 216 s on one H100.", "DD-r²SCAN relaxation of the perfect supercell, and band edges in the primitive cell, in our DFT code (190 atoms): 14 s on one H200.", "HISS in our DFT code: both charges' relaxations, the points of both curves, and the searches for lower electronic states (190 atoms): 229 s on one H100.", "HISS relaxation of the perfect supercell, and band edges in the primitive cell, in our DFT code (190 atoms): 28 s on one H200.", "r²SCAN in our DFT code: both charges' relaxations, the points of both curves, and the searches for lower electronic states (190 atoms): 748 s on 32 vCPUs (AMD EPYC 9755).", "r²SCAN relaxation of the perfect supercell, and band edges in the primitive cell, in our DFT code (190 atoms): 12 s on 32 vCPUs (AMD EPYC)."]}